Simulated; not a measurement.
{"formula": "CaCuIn6", "space_group": "P4/mmm", "property": "relaxed structure and formation energy", "method": {"name": "r²SCAN", "program": "dft", "known_error": "On alloys and other crystals with few anions or none in our tests, it missed measured formation enthalpies by 0.05 eV per atom and volumes by 1.5% on average. Its competing phases and elements may have used any of our builds. Put on one zero, their energies agreed within 0.13 meV per atom in nine of ten, but about one magnetic run in fifty ended in another state."}, "notes": ["A learned potential took the relaxation's first steps, and DFT finished it. No distortion of lower symmetry was looked for, except any that an order of spins or orbitals brings, so the crystal may be unstable against one.", "The hull is built from a list of measured and predicted phases of these elements, in the same method. Most of those were relaxed by a learned potential and then loosely by DFT, which in a few left the potential's cell as it was.", "In our tests the cohesive energies of 22 transition metals missed by 0.4 eV per atom on average, and a compound carries its elements' errors in proportion.", "The states at the Fermi level are averaged over about 0.1 eV.", "A label such as In1 counts that element's sites, in the structure's order.", "The formation energy is relative to fcc Ca, fcc Cu and tetragonal In.", "Our list of phases has no other structure of this formula, so none was compared."], "values": {"formation_energy_eV_per_atom": -0.196, "energy_above_hull_meV_per_atom": 56, "cohesive_energy_eV_per_atom": 2.74, "band_gap_eV": 0.0, "states_at_fermi_level_per_eV_per_atom": 0.31, "unenhanced_sommerfeld_coefficient_mJ_per_K2_per_mol_of_atoms": 0.72, "density_g_per_cm3": 6.55, "volume_Å3_per_atom": 25.11, "magnetic_order": "none", "dimensions_of_bonding": 3, "is_polar": false, "nearest_neighbours_Å": {"In–In": 2.75, "Cu–In": 2.77, "Ca–In": 3.55}, "neighbours": {"Ca": "16 In (8 at 3.55 and 8 at 3.93 Å)", "Cu": "8 In at 2.77 Å [cube]", "In1": "5 In (1 at 2.75 and 4 at 2.93 Å) and 4 Ca at 3.55 Å", "In2": "2 Cu at 2.77 Å, 7 In (2 at 2.93, 1 at 3.04 and 4 at 3.27 Å) and 2 Ca at 3.93 Å"}, "lowest_mixture_of_other_formulas": [{"formula": "CaIn2", "space_group": "P6_3/mmc", "share_of_atoms": 0.375, "formation_energy_eV_per_atom": -0.594, "structure_is_from": "the Materials Project"}, {"formula": "CuIn2", "space_group": "Fm-3m", "share_of_atoms": 0.375, "formation_energy_eV_per_atom": -0.078, "structure_is_by_analogy": true}, {"formula": "In", "share_of_atoms": 0.25}], "energy_above_that_mixture_meV_per_atom": 56}, "structure": {"cell": {"a": 4.628, "c": 9.379}, "sites": [["Ca", "1a", 0, 0, 0], ["Cu", "1b", 0, 0, 0.5], ["In", "2h", 0.5, 0.5, 0.1464], ["In", "4i", 0, 0.5, 0.3381]], "relaxed_in": "r²SCAN", "before_relaxation": {"source": "a calculated one from the Alexandria database", "space_group": "P4/mmm", "cell": {"a": 4.672, "c": 9.59}, "sites": [["Ca", "1a", 0, 0, 0], ["Cu", "1b", 0, 0, 0.5], ["In", "2h", 0.5, 0.5, 0.1448], ["In", "4i", 0, 0.5, 0.3383]]}}, "notes_on_the_results": {"notes": ["No moments survive from a start with parallel spins."]}, "run_times": {"relaxation_and_ground_state": ["The learned potential PET-MAD, first guess at the structure, which DFT may not use (8 atoms): 10 s on 4 vCPUs (AMD EPYC).", "r²SCAN single point, 4 runs (8 atoms): from 9 s (192 k-points, light settings) to 35 s (432 k-points) on 4 vCPUs (Intel Xeon), summing to 71 s.", "r²SCAN relaxation (8 atoms, 192 k-points, 7 steps): 29 s on 4 vCPUs (Intel Xeon).", "r²SCAN relaxation (8 atoms, 432 k-points, 7 steps): 16 s on 16 vCPUs (AMD EPYC).", "r²SCAN single point with band energies (8 atoms, 216 k-points, bands at 121 k-points): 28 s on 4 vCPUs (Intel Xeon).", "Together these used 13 vCPU-minutes."]}}